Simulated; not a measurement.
{"formula": "C15H5BBr2Cl4F2N2O", "space_group": "P-1", "property": "orbital make-up of the electronic states", "method": {"name": "r²SCAN+rVV10, with Löwdin's projections of the states", "program": "our DFT code", "known_error": "In our tests on 61 crystals, our DFT code and VASP agreed within 0.05 eV on a centre and 1 point on a share nine times in ten, but another choice of orbitals often changes a share by 10 to 60% of itself, and typically moves a centre by 0.1 eV, or by 0.3 for an early metal's d and 0.7 for a metal's p."}, "notes": ["Our DFT code projects the states on free atoms' orbitals, made orthogonal by Löwdin's method, and our own script averages over energy, so counts and shares are approximate.", "A shell's centre is the mean energy of the middle 80% of its filled states, over all its element's atoms, and its marks are the means around their 10% and 90% points. Its count includes its share of the bonds, so a formally empty shell has one too.", "Energies are from the valence-band top, and states are counted down to −12 eV. A shell may have gaps between its marks, so its centre is a mean and needn't be a level. Weight in a distant band can pull a mark far out, and the centre too.", "The shares of the highest filled and the lowest empty state are means over any states that are degenerate with them. Those within 0.3 eV can differ, since a flatter band nearby can outweigh that state.", "The rest of the states lies in shells that aren't named, such as most elements' outer s, or in no orbital, as between the atoms.", "These states are calculated without spin–orbit coupling, which would split Br 4p."], "caution": "Some of these results are doubtful; see the notes after them.", "values": {"filled_shells": {"C 2p": {"electrons_per_atom": 2.6, "centre_eV": -5.15, "lower_mark_eV": -9.8, "upper_mark_eV": -0.7}, "H 1s": {"electrons_per_atom": 0.7, "centre_eV": -5.53, "lower_mark_eV": -9.6, "upper_mark_eV": -2.8}, "B 2p": {"electrons_per_atom": 1.0, "centre_eV": -7.12, "lower_mark_eV": -9.6, "upper_mark_eV": -5.6}, "O 2p": {"electrons_per_atom": 4.3, "centre_eV": -5.39, "lower_mark_eV": -10.2, "upper_mark_eV": -1.5}, "N 2p": {"electrons_per_atom": 3.5, "centre_eV": -6.11, "lower_mark_eV": -10.0, "upper_mark_eV": -1.5}, "Br 4p": {"electrons_per_atom": 4.9, "centre_eV": -2.9, "lower_mark_eV": -6.1, "upper_mark_eV": -1.1}, "Cl 3p": {"electrons_per_atom": 5.0, "centre_eV": -3.86, "lower_mark_eV": -7.3, "upper_mark_eV": -1.9}, "F 2p": {"electrons_per_atom": 5.5, "centre_eV": -4.9, "lower_mark_eV": -7.6, "upper_mark_eV": -3.3}}, "shares_within_0.3_eV_of_the_valence_band_top_percent": {"C 2p": 77, "Cl 3p": 11, "O 2p": 7, "Br 4p": 3, "the rest": 1}, "shares_within_0.3_eV_of_the_conduction_band_bottom_percent": {"C 2p": 73, "N 2p": 8, "Cl 3p": 6, "Br 4p": 5, "O 2p": 2, "F 2p": 1, "B 2p": 1, "the rest": 4}, "shares_of_the_highest_filled_state_percent": {"C 2p": 71, "Cl 3p": 20, "Br 4p": 7, "O 2p": 1, "the rest": 1}, "shares_of_the_lowest_empty_state_percent": {"C 2p": 73, "N 2p": 9, "Cl 3p": 6, "Br 4p": 4, "O 2p": 2, "F 2p": 1, "B 2p": 1, "the rest": 4}}, "structure": {"cell": {"a": 9.891, "b": 10.263, "c": 10.755, "alpha": 115.79, "beta": 111.36, "gamma": 93.4}, "sites": [["C", "2i", 0.024, 0.1357, 0.3129], ["C", "2i", 0.0679, 0.8255, 0.9402], ["C", "2i", 0.0795, 0.1708, 0.1303], ["C", "2i", 0.1185, 0.8135, 0.3563], ["C", "2i", 0.124, 0.8615, 0.7555], ["C", "2i", 0.127, 0.1504, 0.2577], ["C", "2i", 0.1697, 0.8424, 0.8834], ["C", "2i", 0.1932, 0.7072, 0.3715], ["C", "2i", 0.1983, 0.1002, 0.5106], ["C", "2i", 0.2153, 0.956, 0.4745], ["C", "2i", 0.3158, 0.2278, 0.6253], ["C", "2i", 0.3272, 0.3828, 0.6806], ["C", "2i", 0.3337, 0.7869, 0.4981], ["C", "2i", 0.456, 0.6504, 0.1873], ["C", "2i", 0.4718, 0.459, 0.7971], ["H", "2i", 0.1047, 0.8145, 0.0422], ["H", "2i", 0.158, 0.1794, 0.0838], ["H", "2i", 0.202, 0.8771, 0.7108], ["H", "2i", 0.2401, 0.1416, 0.3093], ["H", "2i", 0.2857, 0.8429, 0.9399], ["B", "2i", 0.4818, 0.0622, 0.7068], ["O", "2i", 0.0608, 0.114, 0.4392], ["N", "2i", 0.3478, 0.935, 0.5594], ["N", "2i", 0.4523, 0.2117, 0.7098], ["Br", "2i", 0.0707, 0.2329, 0.7981], ["Br", "2i", 0.1822, 0.4769, 0.6216], ["Cl", "2i", 0.1314, 0.5183, 0.2634], ["Cl", "2i", 0.2828, 0.6177, 0.054], ["Cl", "2i", 0.4518, 0.3531, 0.0959], ["Cl", "2i", 0.4668, 0.71, 0.5686], ["F", "2i", 0.3841, 0.9548, 0.3018], ["F", "2i", 0.4803, 0.0612, 0.8343]], "relaxed_in": "r²SCAN+rVV10", "starting_structure": "a measured one from the Crystallography Open Database"}, "ground_state": {"method": "r²SCAN+rVV10", "program": "our DFT code", "energy_above_hull_meV_per_atom": 270, "magnetic_order": "none"}, "notes_on_the_results": {"notes": ["What a shell has below the lowest energy that is counted, as in the 2s bands of N, O and F, is left out, so its count can be short. That limit may run through a band here, so the marks and centres of O 2p and N 2p may depend on it.", "The remaining notes are on the crystal's structure and ground state.", "In our tests on crystals of molecules, so narrow a gap in r²SCAN+rVV10 was typically 25 to 40% narrower than HSE06's, which may itself be too narrow."]}, "run_times": {"this_property": ["Our DFT code, r²SCAN+rVV10 single point with density of states (64 atoms, 3×3×3 k-mesh, 7×7×7 k-mesh for the density of states): 13 min on 16 vCPUs (AMD EPYC)."]}}